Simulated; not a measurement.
{"formula": "LaCe3Pr2N6", "space_group": "C2/m", "property": "relaxed structure and formation energy", "method": {"name": "r²SCAN", "program": "our DFT code", "known_error": "On compounds of trivalent lanthanides with 4f in the core in our tests, it missed measured volumes by 1.5% and five formation enthalpies by 0.1 eV per atom on average. Its competing phases and elements may have used any of our builds. Put on one zero, their energies agreed within 0.13 meV per atom in nine of ten, but about one magnetic run in fifty ended in another state."}, "notes": ["A learned potential took the relaxation's first steps, and DFT finished it. No distortion of lower symmetry was looked for, except any that an order of spins or orbitals brings, so the crystal may be unstable against one.", "The hull is built from a list of measured and predicted phases of these elements, in the same method. Most of those were relaxed by a learned potential and then loosely by DFT, which in a few left the potential's cell as it was.", "The states at the Fermi level are averaged over about 0.1 eV.", "A label such as Ce1 counts that element's sites, in the structure's order.", "Our list of phases has no other structure of this formula, so none was compared.", "Pr is calculated as trivalent, with its 4f electrons held in the core, so their moment and levels are left out. Its PAW file is pslibrary's, regenerated with an added f projector that was set by agreement with VASP.", "Holding 4f in the core leaves false steps in formation energy from one lanthanide to the next. The energy above the hull mostly cancels these steps. r²SCAN leaves the 4f electron of trivalent Ce at the Fermi level, which can make an insulator a metal. A partly filled 4f shell has several states in r²SCAN, and a calculation can end in one that is up to 0.1 eV per atom above the lowest. A frozen 4f shell overstates the lanthanides' contraction.", "r²SCAN can give a metal moments that are too large, or that the real one lacks, and can choose the wrong order.", "The moment on Ce is the spin alone, without the orbital moment, which opposes the spin and is usually larger."], "caution": "Some of these results are doubtful; see the notes after them.", "structure": {"cell": {"a": 15.868, "b": 3.634, "c": 7.284, "beta": 103.43}, "sites": [["La", "2a", 0, 0, 0], ["Ce", "2c", 0, 0, 0.5], ["Ce", "4i", 0.3327, 0, 0.1673], ["Pr", "4i", 0.3328, 0, 0.6655], ["N", "4i", 0.1634, 0, 0.5916], ["N", "4i", 0.1711, 0, 0.0747], ["N", "4i", 0.4964, 0, 0.2618]], "relaxed_in": "r²SCAN", "before_relaxation": {"source": "a calculated one from the Alexandria database", "space_group": "C2/m", "cell": {"a": 15.843, "b": 3.628, "c": 7.267, "beta": 103.46}, "sites": [["La", "2a", 0, 0, 0], ["Ce", "2c", 0, 0, 0.5], ["Ce", "4i", 0.3327, 0, 0.1674], ["Pr", "4i", 0.3327, 0, 0.6655], ["N", "4i", 0.1625, 0, 0.5943], ["N", "4i", 0.1719, 0, 0.0716], ["N", "4i", 0.495, 0, 0.2637]]}}, "values": {"formation_energy_eV_per_atom": -1.621, "energy_above_hull_meV_per_atom": 0, "band_gap_eV": 0.0, "states_at_fermi_level_per_eV_per_atom": 0.53, "unenhanced_sommerfeld_coefficient_mJ_per_K2_per_mol_of_atoms": 1.26, "density_g_per_cm3": 7.52, "volume_Å3_per_atom": 17.02, "magnetic_order_without_the_4f_moments_of_Pr": "antiferromagnetic", "kind_of_order_is_decided_in_this_method": false, "net_moment_without_the_4f_moments_of_Pr_μB_per_formula_unit": 0.0, "dimensions_of_bonding": 3, "is_polar": false, "nearest_neighbours_Å": {"Ce–N": 2.5, "Pr–N": 2.62, "La–N": 2.64}, "neighbours": {"La": "6 N at 2.64 Å, 2 La at 3.63 Å, 6 Ce (2 at 3.64 and 4 at 3.65 Å) and 4 Pr at 3.64 Å [LaN₆ octahedron, angles 87 to 93°]", "Ce1 and Ce2": "6 N at 2.50 to 2.53 Å, 6 Ce at 3.63 to 3.64 Å, 2 La at 3.64 to 3.65 Å and 4 Pr at 3.63 to 3.65 Å [CeN₆ octahedron, angles 87 to 93°]", "Pr": "6 N (3 at 2.62, 2 at 2.63 and 1 at 2.64 Å), 4 Pr (2 at 3.62 and 2 at 3.63 Å), 6 Ce (3 at 3.63, 2 at 3.64 and 1 at 3.65 Å) and 2 La at 3.64 Å [PrN₆ octahedron]", "N1": "3 Ce at 2.52 Å and 3 Pr at 2.62 Å", "N2": "3 Ce (1 at 2.50 and 2 at 2.52 Å), 2 Pr at 2.63 Å and 1 La at 2.64 Å", "N3": "3 Ce (2 at 2.50 and 1 at 2.53 Å), 1 Pr at 2.64 Å and 2 La at 2.64 Å"}, "lowest_mixture_of_other_formulas": [{"formula": "CePrN2", "space_group": "R-3m", "share_of_atoms": 0.667, "formation_energy_eV_per_atom": -1.621, "structure_is_by_analogy": true}, {"formula": "LaCeN2", "space_group": "R-3m", "share_of_atoms": 0.333, "formation_energy_eV_per_atom": -1.619, "structure_is_from": "the Materials Project"}], "energy_above_that_mixture_meV_per_atom": 0}, "notes_on_the_results": {"notes": ["Through its 6 N, La shares edges with 2 La, 6 Ce and 4 Pr, and corners with 6 Ce. Through its 6 N, Ce1 shares edges with 2 La, 6 Ce and 4 Pr, and corners with 4 La and 2 Pr. Through its 6 N, Ce2 shares edges with 2 La, 6 Ce and 4 Pr, and corners with 1 La and 5 Pr. Through its 6 N, Pr shares edges with 2 La, 6 Ce and 4 Pr, and corners with 6 Ce.", "The formation energy is relative to double hcp La, fcc Ce, double hcp Pr and N₂ molecules.", "The magnetic order is undecided, since the lowest states are too close to rank with confidence."]}, "run_times": {"relaxation_and_ground_state": ["The learned potential PET-OMat, first guess at the structure, which DFT may not use (12 atoms): 9 s on 4 vCPUs (AMD EPYC).", "Our DFT code, r²SCAN single point, 2 runs (12 atoms): 20 s (60 k-points, spin-polarised) and 20 s (160 k-points, light settings) on 4 vCPUs (Intel Xeon).", "Our DFT code, r²SCAN single point, 19 runs (spin-polarised): from 9 s (12 atoms, 160 k-points, light settings) to 1.9 min (24 atoms, 80 k-points, light settings) on 16 vCPUs, summing to 11 min.", "Our DFT code, r²SCAN relaxation (12 atoms, 240 k-points, spin-polarised, 6 steps): 48 s on 16 vCPUs (Intel Xeon).", "Our DFT code, r²SCAN single point with band energies (24 atoms, 300 k-points, bands at 168 k-points, spin-polarised): 3.6 min on 16 vCPUs (Intel Xeon).", "Together these used 4.2 vCPU-hours."]}}